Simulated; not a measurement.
{"property": "core-level binding energies and their shifts (XPS)", "surface": "bare Cu(111)", "species": "What this step leaves on the surface.", "step": "Dissociative adsorption, on bare Cu(111): MoCl₅ dissociates at its bond to Cl", "equation": "MoCl₅ → MoCl₄* + Cl*", "notation": "A star marks what is bound to the surface.", "molecules": ["MoCl₅, molybdenum pentachloride"], "structure_from": "r²SCAN+rVV10 in our DFT code relaxed it, after a search with a learned potential. In that functional the step's energy is -4.22 eV, where a negative one is downhill. That doesn't show that the step occurs, and the product may have lower forms.", "series": ["Core levels after a step on several surfaces: MoCl₅ dissociates at its bond to Cl, changing the surface", "Core levels after a step on bare Cu(111): MCl₅ dissociates at its bond to Cl, changing the central atom M", "Core levels after a step on bare Cu(111): a precursor of Mo dissociates at its bond to Cl, changing the rest of the precursor", "Core levels after a step on bare Cu(111): MoCl₅ loses one Cl after another, the first as it arrives from the gas, changing the number of ligands already lost"], "slab": "The slab was cut from the bulk crystal, with 4 atomic layers. The lowest 2 are held at the bulk's places. Here its cell has 64 Cu, Mo and 5 Cl in all, on 0.88 nm², which makes 1.14 of the added species per nm².", "definition": "A binding energy is the energy that takes one electron out of that atom's core shell, with the other electrons relaxed and the nuclei held, as in the main line of an X-ray photoelectron spectrum (XPS). It counts from the Fermi level. For a shift from a gas, the clean face's work function is added. A shift is this line less the other, so that a positive one is a higher binding energy. Its initial-state part is the change in the depth of the shell's Kohn–Sham level without a hole, and its final-state part is the rest, which is negative where the hole is better screened. Satellites, multiplets and vibrations are left out.", "method": "Plane-wave PAW DFT in VASP 6.6.1, in r²SCAN, RPBE and PBEsol, all on that one structure, with a cutoff of 450 eV, real-space projectors, Gaussian smearing of 0.15 eV, a shifted 4×4 mesh, and the Coulomb kernel cut off across the vacuum. The PAW files are Cu, Mo_sv and Cl_GW. Each energy is the difference of two self-consistent total energies, with and without the hole (ΔSCF). The hole is spherical and has no spin, and the rest of the core is frozen. The runs are spin-polarised, with a free moment. The electron goes to the Fermi level. Our own classical correction, for a charge and its mirror image with the calculated dipole, takes out the repulsion of the hole's periodic images. Charges are Bader's, from critic2, and count the hole's own. They're only a rough guide to a shift, since a hole makes its atom's basin swell, and the border between two atoms of one element moves easily. So a species' gain of Bader electrons overstates what the hole draws from the slab, most of all where its atom is bonded to the surface. A bond here is a distance within about 0.4 Å of the sum of two covalent radii.", "scale": "The calculation gives only differences, so each functional is made to match one measured line of each element, which no shift depends on: Mo 3d5/2 at 227.9 eV from the Fermi level in molybdenum (as given by the X-Ray Data Booklet); Cl 2p3/2 at 207.39 eV in HCl gas (as given by Beach, 1985); Cu 2p3/2 at 932.7 eV from the Fermi level in copper (as given by the X-Ray Data Booklet).", "known_errors": "Our lab check was on faces of metals, clean and with atoms or small molecules. r²SCAN missed 19 measured shifts of the substrate's own top atoms by 0.07 eV on average, or 20% of their mean size (RPBE by 0.06 eV and PBEsol by 0.06 eV), and by 0.1 at most, and had the right sign in 15 of the 15 of 0.2 eV or more. It missed 34 binding energies by 0.20 eV on average, or 0.05% (RPBE by 0.26 eV and PBEsol by 0.27 eV), and by 0.7 at most. In a change of those from one species or surface to another it missed by 0.29 eV, or 23% of the changes' mean size. That met our own marks. It had no case like this one, with such a species on this sort of substrate, so these values' errors may be larger. A transition metal's own line in a compound is less sure: r²SCAN missed 6 measured shifts of Ti, Cr, Fe and Co between gases by 0.45 eV on average, or 18% (HSE06 by 0.30 eV). The scale of Mo is set in a metallic crystal, and carries over to other materials less well. On such scales r²SCAN's binding energies of gases were off from measurements by -0.1 to +0.1 eV for Sn, -1.2 to -0.3 eV for Ti, -1.1 to -0.3 eV for Cr, +0.3 to +0.4 eV for Fe and +0.2 to +0.9 eV for Co (at most 0.3%), and no other element was tested. A distance between such a line and another element's has that error too, and shifts between like compounds should be surer. On the molecules by which we chose the PAW files, r²SCAN's shifts differed on average from those of all-electron PySCF, whose whole core relaxes, by 0.17 eV for Mo (3%; 4 molecules; 0.04 eV in the final-state part alone), 0.09 eV for Cl (3%; 7 molecules; 0.03 eV in the final-state part alone) and 0.09 eV for Cu (16%; 3 molecules; 0.10 eV in the final-state part alone). In tests on Al, Cu or Ru, a line moved by 0.02 eV on average and 0.07 at most with the holes twice as far apart, at the same coverage (6 holes, in PBEsol); by 0.01 eV on average and 0.02 at most with a finer k-mesh (6 holes, in PBEsol); by 0.04 eV on average and 0.14 at most with a cutoff of 600 eV and exact projectors (6 holes, in r²SCAN). At the top of a tall species the holes' distance moved one by 0.11 eV. No thicker slab of a metal was tested. No shift of a surface species from a free molecule was checked against measurements, and such a one also has the error of the face's vacuum level. The lines are for this coverage, and include the field of the species in the other cells. In three PBEsol tests outside metals, a quarter of the coverage moved a line by 0.14 to 0.37 eV, or 14 to 27% of the species' change to the vacuum level. A line also depends on its structure: bonds 0.02 Å shorter moved one molecule's Hf 4f by 0.22 eV.", "substrate": {"about": "Its own lines are of a hole in a supercell of 64 atoms of the bulk crystal, at the slab's calculated lattice. The scales' crystals have lattices of their own, so even a pure metal's line can differ a little from the one that sets its scale.", "binding_energy_eV": {"Cu 2p3/2": {"r²SCAN": 932.8, "RPBE": 932.81, "PBEsol": 932.81}}, "clean_face's_work_function_eV": {"r²SCAN": 4.85, "RPBE": 4.61, "PBEsol": 4.92}, "work_function_with_the_species_in_r²SCAN_eV": 5.08}, "lines": [{"line": "Mo 3d5/2", "atom": "Mo1", "which_is": "Mo in Cl4Mo, bonded to 4 Cl, and to 3 Cu of the surface", "atoms_like_it_with_itself": 1, "bond_lengths_ang": {"Cl": [2.43, 2.43, 2.47, 2.47], "surface Cu": [2.45, 2.94, 2.94]}, "height_over_the_clean_face's_outermost_heavy_atom_ang": 2.2, "doubt": "The atom has a moment, so its measured line is split by the hole's spin, and this is only about the mean of those parts.", "binding_energy_eV": {"r²SCAN": 228.12, "RPBE": 228.02, "PBEsol": 228.0}, "shifts": [{"from": "free Mo(CO)6's Mo bonded to 6 C", "eV": {"r²SCAN": -1.88, "RPBE": -2.08, "PBEsol": -1.87}, "initial-state_part_in_r²SCAN_eV": 0.72, "final-state_part_in_r²SCAN_eV": -2.6}], "in_r²SCAN": {"bader_charge_without_and_with_the_hole_e": [1.27, 1.03], "species'_gain_of_bader_electrons_with_the_hole": 1.04, "moment_without_and_with_the_hole_muB": [2.49, 2.3], "correction_for_the_hole's_images_already_included_eV": 0.0}}, {"line": "Cl 2p3/2", "atom": "Cl2", "which_is": "Cl, bonded to 3 Cu of the surface", "atoms_like_it_with_itself": 1, "bond_lengths_ang": {"surface Cu": [2.34, 2.36, 2.36]}, "height_over_the_clean_face's_outermost_heavy_atom_ang": 1.9, "binding_energy_eV": {"r²SCAN": 198.29, "RPBE": 198.35, "PBEsol": 198.38}, "shifts": [{"from": "free HCl's Cl bonded to H", "eV": {"r²SCAN": -4.24, "RPBE": -4.43, "PBEsol": -4.09}, "initial-state_part_in_r²SCAN_eV": 0.09, "final-state_part_in_r²SCAN_eV": -4.33}], "in_r²SCAN": {"bader_charge_without_and_with_the_hole_e": [-0.52, -0.01], "species'_gain_of_bader_electrons_with_the_hole": 0.6, "correction_for_the_hole's_images_already_included_eV": -0.01}}, {"line": "Cl 2p3/2", "atom": "Cl3", "which_is": "Cl in Cl4Mo, bonded to Mo, and to 2 Cu of the surface", "atoms_like_it_with_itself": 2, "bond_lengths_ang": {"Mo": [2.47], "surface Cu": [2.45, 2.6]}, "height_over_the_clean_face's_outermost_heavy_atom_ang": 2.2, "binding_energy_eV": {"r²SCAN": 198.46, "RPBE": 198.52, "PBEsol": 198.54}, "shifts": [{"from": "free HCl's Cl bonded to H", "eV": {"r²SCAN": -4.08, "RPBE": -4.26, "PBEsol": -3.92}, "initial-state_part_in_r²SCAN_eV": 0.14, "final-state_part_in_r²SCAN_eV": -4.22}], "in_r²SCAN": {"bader_charge_without_and_with_the_hole_e": [-0.58, -0.04], "species'_gain_of_bader_electrons_with_the_hole": 0.62, "correction_for_the_hole's_images_already_included_eV": -0.01}}, {"line": "Cl 2p3/2", "atom": "Cl4", "which_is": "Cl in Cl4Mo, bonded to Mo, and to Cu of the surface", "atoms_like_it_with_itself": 2, "bond_lengths_ang": {"Mo": [2.43], "surface Cu": [2.36]}, "height_over_the_clean_face's_outermost_heavy_atom_ang": 2.4, "binding_energy_eV": {"r²SCAN": 198.31, "RPBE": 198.37, "PBEsol": 198.39}, "shifts": [{"from": "free HCl's Cl bonded to H", "eV": {"r²SCAN": -4.23, "RPBE": -4.41, "PBEsol": -4.08}, "initial-state_part_in_r²SCAN_eV": -0.09, "final-state_part_in_r²SCAN_eV": -4.14}], "in_r²SCAN": {"bader_charge_without_and_with_the_hole_e": [-0.57, -0.02], "species'_gain_of_bader_electrons_with_the_hole": 0.64, "correction_for_the_hole's_images_already_included_eV": -0.02}}, {"line": "Cu 2p3/2", "atom": "Cu5", "which_is": "surface Cu bonded to 9 Cu, and to Cl and Mo of the species", "atoms_like_it_with_itself": 2, "bond_lengths_ang": {"Cu": "2.50 to 2.59", "species Cl": [2.36], "species Mo": [2.94]}, "height_over_the_clean_face's_outermost_heavy_atom_ang": 0.1, "binding_energy_eV": {"r²SCAN": 932.67, "RPBE": 932.67, "PBEsol": 932.68}, "shifts": [{"from": "the substrate's own line", "eV": {"r²SCAN": -0.14, "RPBE": -0.14, "PBEsol": -0.13}, "initial-state_part_in_r²SCAN_eV": -0.19, "final-state_part_in_r²SCAN_eV": 0.05}], "in_r²SCAN": {"bader_charge_without_and_with_the_hole_e": [0.13, 0.64], "correction_for_the_hole's_images_already_included_eV": 0.0}}, {"line": "Cu 2p3/2", "atom": "Cu6", "which_is": "surface Cu bonded to 9 Cu, and to Cl of the species", "atoms_like_it_with_itself": 7, "bond_lengths_ang": {"Cu": "2.48 to 2.56", "species Cl": [2.36]}, "height_over_the_clean_face's_outermost_heavy_atom_ang": 0.0, "binding_energy_eV": {"r²SCAN": 932.63, "RPBE": 932.62, "PBEsol": 932.62}, "shifts": [{"from": "the substrate's own line", "eV": {"r²SCAN": -0.17, "RPBE": -0.19, "PBEsol": -0.19}, "initial-state_part_in_r²SCAN_eV": -0.36, "final-state_part_in_r²SCAN_eV": 0.19}], "in_r²SCAN": {"bader_charge_without_and_with_the_hole_e": [0.16, 0.66], "range_of_the_like_atoms'_initial-state_shifts_from_this_one_eV": [-0.08, 0.0], "correction_for_the_hole's_images_already_included_eV": 0.0}}, {"line": "Cu 2p3/2", "atom": "Cu7", "which_is": "surface Cu bonded to 9 Cu, and to Mo of the species", "atoms_like_it_with_itself": 1, "bond_lengths_ang": {"Cu": "2.37 to 2.57", "species Mo": [2.45]}, "height_over_the_clean_face's_outermost_heavy_atom_ang": -0.2, "binding_energy_eV": {"r²SCAN": 932.95, "RPBE": 932.95, "PBEsol": 932.94}, "shifts": [{"from": "the substrate's own line", "eV": {"r²SCAN": 0.15, "RPBE": 0.14, "PBEsol": 0.13}, "initial-state_part_in_r²SCAN_eV": 0.21, "final-state_part_in_r²SCAN_eV": -0.06}], "in_r²SCAN": {"bader_charge_without_and_with_the_hole_e": [-0.14, 0.35], "correction_for_the_hole's_images_already_included_eV": 0.0}}], "agreement_of_the_functionals": {"shifts_whose_sign_they_agree_on": 7, "shifts_whose_sign_they_disagree_on": 0, "their_mean_span": "0.18 eV, or 8% of the shifts' mean size"}, "clean_face's_top_atoms'_binding_energies_in_r²SCAN_eV": ["Cu bonded to 9 Cu, 0.0 Å deep: 932.48", "Cu bonded to 12 Cu, 2.0 Å deep: 932.77"], "structure": {"about": "In Å, with z along the outward normal. The atoms with lines are numbered, and the rest of the species and the slab's nearest atoms follow.", "cell_ang": [[10.07, 0.0, 0.0], [-5.035, 8.721, 0.0], [0.0, 0.0, 19.0]], "atoms": ["Mo1 0.00 0.00 0.00", "Cl2 -0.52 6.11 -0.32", "Cl3 -0.62 2.39 0.06", "Cl4 0.62 -2.33 0.23", "Cu5 2.04 0.32 -2.09", "Cu6 0.78 6.83 -2.15", "Cu7 -0.46 0.26 -2.40", "Cl 2.33 0.63 0.23", "Cl -2.38 -0.66 0.06", "Cu -1.78 6.84 -2.15", "Cu 0.74 -1.93 -2.09", "Cu -0.49 4.63 -2.15", "Cu -0.49 -1.21 -4.25", "Cu 0.80 1.03 -4.25", "Cu -1.77 1.02 -4.23", "Cu -3.01 0.30 -2.11", "Cu -1.76 2.46 -2.11", "Cu 2.02 7.55 -4.18", "Cu -1.76 -1.91 -2.13", "Cu 0.77 2.47 -2.13", "Cu 3.30 2.48 -2.18", "Cu 0.76 5.37 -4.21", "Cu -0.50 7.55 -4.21", "Cu 4.56 0.31 -2.22", "Cu 2.02 -1.17 -4.15", "Cu 2.05 4.63 -2.21", "Cu 3.28 1.00 -4.21", "Cu 4.53 4.62 -2.18", "Cu -3.03 4.62 -2.22", "Cu -0.49 3.20 -4.18", "Cu 5.82 1.00 -4.20", "Cu 3.29 5.38 -4.20", "Cu 2.02 3.18 -4.20"]}, "run_times": ["the ground state of a slab in VASP, in PBEsol and then RPBE and then r²SCAN (70 atoms): 5,784 s on 16 vCPUs (AMD EPYC).", "a ground state or a core hole in VASP, with no result as it ran out of memory, 7 runs: 765 to 1,245 s each on 16 vCPUs (AMD EPYC).", "a ground state or a core hole in VASP, with no result as it ran out of memory, 7 runs: 447 to 858 s each on 32 vCPUs (AMD EPYC, Intel Xeon).", "a core hole of a slab in VASP, in PBEsol and then RPBE and then r²SCAN, 7 runs (70 atoms): 1,937 to 5,265 s each on 60 vCPUs (AMD EPYC, Intel Xeon)."]}